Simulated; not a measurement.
{"formula": "Ca6Se5S", "space_group": "C2/m", "property": "Seebeck coefficient against doping and temperature", "of": {"carriers": "holes"}, "method": {"name": "Boltzmann equation at a constant relaxation time, on HSE06's bands with spin–orbit coupling, as our own script fitted them to its levels and r²SCAN's", "program": "The DFT code and BoltzTraP2 26.3.1", "known_error": "In our only tests with gaps over 1 eV in r²SCAN, on three oxides and TiCoSb, whose gaps reach 2.2 eV, it fell short of all 14 measured coefficients, typically by a third."}, "notes": ["BoltzTraP2 interpolated the bands from 447 k-points that symmetry leaves distinct, and misses further points near the edges by about 1 meV.", "Each mass is that of one parabolic band with as many holes and the same conductivity or Seebeck coefficient.", "The values without an axis are for grains of all orientations side by side. In so low a symmetry the axes are the conductivity's principal ones, which are found anew at each doping and temperature.", "While one sign of carrier conducts, the coefficient depends on how the relaxation time changes with energy, and not on its length. The second set of values has scattering in proportion to the density of states, which in doped crystals missed measurements by more, nearly always falling short, and sometimes had the wrong sign.", "The highest power factor is sought among the dopings of 10¹⁷ to 10²¹ per cm³ that give the coefficient the carriers' own sign, and leave the Fermi level within 0.5 eV of the gap.", "Doping only moves the Fermi level in the static crystal's bands, which is crude at 10²¹ per cm³. Phonon drag and polarons are left out, and whether the crystal can be so doped or so heated isn't calculated.", "The remaining notes are on the crystal's structure and ground state.", "The gap in r²SCAN+rVV10 is typically 20 to 30% too narrow, by our tests."], "values": {"net_doping_per_cm3": [1e+18, 1e+19, 1e+20, 1e+21], "seebeck_coefficient_microvolt_per_K": {"300 K": [484, 288, 116, 34], "600 K": [576, 379, 192, 69], "900 K": [636, 438, 247, 102]}, "seebeck_coefficient_with_scattering_by_density_of_states_microvolt_per_K": {"300 K": [432, 239, 76, 7], "600 K": [519, 322, 137, 20], "900 K": [570, 373, 182, 38]}, "seebeck_coefficient_by_axis_microvolt_per_K": {"best conducting": {"300 K": [484, 288, 115, 34], "600 K": [575, 378, 191, 70], "900 K": [636, 438, 247, 103]}, "second": {"300 K": [484, 288, 116, 34], "600 K": [576, 379, 192, 69], "900 K": [636, 439, 248, 103]}, "third": {"300 K": [484, 289, 116, 34], "600 K": [576, 379, 192, 69], "900 K": [635, 438, 246, 100]}}, "conductivity_over_relaxation_time_1e18_per_ohm_m_s": {"300 K": [0.043, 0.43, 4.1, 29], "600 K": [0.04, 0.39, 3.8, 29], "900 K": [0.036, 0.36, 3.5, 28]}, "conductivity_over_relaxation_time_by_axis_1e18_per_ohm_m_s": {"best conducting": {"300 K": [0.044, 0.44, 4.1, 29], "600 K": [0.04, 0.4, 3.8, 29], "900 K": [0.036, 0.36, 3.5, 28]}, "second": {"300 K": [0.043, 0.43, 4.1, 29], "600 K": [0.039, 0.39, 3.8, 29], "900 K": [0.036, 0.36, 3.4, 28]}, "third": {"300 K": [0.043, 0.43, 4.1, 29], "600 K": [0.039, 0.39, 3.8, 28], "900 K": [0.036, 0.35, 3.4, 27]}}, "fermi_level_below_the_valence_band_top_eV": {"300 K": [-0.08, -0.02, 0.07, 0.32], "600 K": [-0.22, -0.1, 0.04, 0.31], "900 K": [-0.38, -0.2, -0.01, 0.29]}, "conductivity_mass_in_electron_masses": {"300 K": [0.65, 0.65, 0.69, 0.96], "600 K": [0.71, 0.72, 0.75, 0.98], "900 K": [0.79, 0.79, 0.82, 1.0]}, "seebeck_mass_in_electron_masses": {"300 K": [0.93, 0.93, 0.93, 1.1], "600 K": [0.95, 0.95, 0.96, 1.2], "900 K": [1.0, 1.0, 1.0, 1.2]}, "highest_power_factor_over_relaxation_time_1e10_W_per_m_K2_s": {"300 K": 5.6, "600 K": 15, "900 K": 29}, "doping_at_that_power_factor_per_cm3": {"300 K": 7e+19, "600 K": 2e+20, "900 K": 9e+20}, "seebeck_coefficient_at_that_power_factor_microvolt_per_K": {"300 K": 140, "600 K": 134, "900 K": 105}, "gap_of_these_bands_eV": 2.88}, "structure": {"cell": {"a": 7.19, "b": 12.452, "c": 7.188, "beta": 109.48}, "sites": [["Ca", "4i", 0.2551, 0, 0.7468], ["Ca", "8j", 0.246, 0.3364, 0.7471], ["Se", "2a", 0, 0, 0], ["Se", "4g", 0, 0.3324, 0], ["Se", "4h", 0, 0.1667, 0.5], ["S", "2d", 0, 0.5, 0.5]], "relaxed_in": "r²SCAN+rVV10", "starting_structure": "a calculated one from the Alexandria database"}, "ground_state": {"method": "r²SCAN+rVV10", "program": "dft", "energy_above_hull_meV_per_atom": 5, "magnetic_order": "none"}, "notes_on_the_results": {"notes": ["The bands are r²SCAN's, corrected by a fit to HSE06's own levels at 38 k-points. Near the edges the fit misses a point that is left out of it by about 5 meV, on average.", "The bands have a gap of 2.88 eV, against a gap of 2.39 eV in r²SCAN with spin–orbit coupling.", "Within 0.3 eV of their top, the valence bands have maxima at Γ (one valley, shared by 2 bands)."]}, "run_times": {"this_property": ["r²SCAN single point, 2 runs (12 atoms): 11 s (36 k-points) and 24 s (135 k-points) on 4 vCPUs (AMD EPYC).", "r²SCAN single point with band energies (12 atoms, 36 k-points, bands at 84 k-points): 16 s on 16 vCPUs (AMD EPYC).", "r²SCAN single point with band energies, 2 runs (12 atoms, 36 k-points): 19 s (bands at 23 k-points) and 24 s (bands at 34 k-points) on 4 vCPUs (AMD EPYC).", "r²SCAN+SOC single point with band energies, 8 runs (12 atoms, 36 k-points): from 15 s (bands at 8 k-points) to 74 s (bands at 95 k-points) on 16 vCPUs (AMD EPYC), summing to 6.1 min.", "Gaussian-process model of a hybrid's correction to the bands, 3 runs: 2 s each on 4 vCPUs (AMD EPYC), summing to 6 s.", "HSE06+SOC single point with band energies, 3 runs (12 atoms, 18 k-points, light settings): from 61 s to 81 s (both of those: bands at 9 k-points) on 32 vCPUs (AMD EPYC), summing to 3.4 min.", "BoltzTraP2, band interpolation and Boltzmann transport (12 atoms, 9 bands, 447 irreducible k-points): 6 s on 4 vCPUs (AMD EPYC).", "BoltzTraP2, band interpolation and search for valleys (12 atoms, 9 bands, 447 irreducible k-points): 4 s on 4 vCPUs (AMD EPYC).", "Together these used 3.6 vCPU-hours."]}}